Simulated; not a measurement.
{"formula": "Ba(OH)I", "space_group": "Pnma", "property": "point defect", "of": {"defect": "Te on I's site"}, "method": {"name": "r²SCAN+rVV10 supercell at one k-point, searched from several starting structures in PBEsol, corrected for its size, and set against HSE06's band edges", "program": "VASP 6.6.1, with our DFT code for the band edges and the permittivity, and pydefect 0.10.1 for the correction", "known_error": "Twenty-four acceptors' levels were 0.26 eV from measured ones on average, and mostly too deep; formation energies were 0.5 eV off for Schottky and Frenkel pairs, nearly all in halides, and a like calculation of neutral oxygen vacancies was 0.8 eV off."}, "notes": ["Charges from +3 to −1 were calculated, in a supercell of 64 atoms whose images lie 12.0 Å apart. There, at one mean-value k-point, away from Γ, VASP relaxed 15 defect structures with PBEsol, and then, with r²SCAN+rVV10, the best at each charge that the defect held. A relaxation stops, often at its first step in the second functional, once it is predicted to gain under 4 meV more in the first or 8 meV in the second, and that gain is counted. One that runs out of steps may have up to 50 meV left. The size correction (after Kumagai and Oba) uses a static permittivity of 7.2 to 9.9 by axis.", "Only the nearest neighbours are listed, so longer bonds may be left out.", "The remaining notes are on the crystal's structure and ground state.", "The gap in r²SCAN+rVV10 is typically 20 to 30% too narrow, by our tests.", "With spin–orbit coupling a gap in r²SCAN+rVV10 is usually too narrow, so it needn't be nearer the real one than the gap without."], "caution": "Some of these results are doubtful; see the notes after them.", "structure": {"cell": {"a": 7.981, "b": 4.481, "c": 11.002}, "sites": [["Ba", "4c", 0.1884, 0.25, 0.0813], ["O", "4c", 0.3676, 0.25, 0.4646], ["H", "4c", 0.285, 0.25, 0.4005], ["I", "4c", 0.4695, 0.25, 0.8195]], "relaxed_in": "r²SCAN+rVV10", "starting_structure": "a calculated one from the Materials Project"}, "values": {"stable_charges": null, "transition_levels": null, "formation_energy_with_fermi_level_at_valence_band_top_eV": null, "formation_energy_with_fermi_level_in_mid_gap_eV": null}, "ground_state": {"method": "r²SCAN+rVV10", "program": "our DFT code", "energy_above_hull_meV_per_atom": 0, "magnetic_order": "none"}, "notes_on_the_results": {"notes": ["The band edges are HSE06's, by our DFT code, 5.3 eV apart. Aligned by the mean electrostatic potential, HSE06's valence-band top lies 0.43 eV below r²SCAN+rVV10's, and its conduction-band bottom 0.15 eV above r²SCAN+rVV10's, whose gap is 4.70 eV with the supercell's settings. These values leave out spin–orbit coupling, which narrows the ground state's gap by 0.28 eV. Unless it is said below, a deep level stays put while those edges move, so its depth changes by that edge's shift.", "The defect's levels aren't settled, since at a charge of +3 the whole cell rearranged. Started from the same rearrangement, the perfect supercell gains nothing that matters in PBEsol, so the rearrangement is the defect's own, and reaches too far for this cell.", "The study goes on without counting those runs of the defect, so none of the numbers below is settled. That leaves no calculated state at a charge of +3, though one there may be stable. It may lie far lower, so any formation energy below may be far too high, and any charge beyond those that were calculated is a guess. As the Fermi level rises through the gap, the defect's charge goes from +2 to +1, then 0, then −1. (+2/+1) lies 0.26 eV above the valence-band top and 5.01 eV below the conduction-band bottom. (+1/0) lies 1.06 eV above the valence-band top and 4.22 eV below the conduction-band bottom. (0/−1) lies 1.96 eV above the valence-band top and 3.31 eV below the conduction-band bottom. A missing state could only deepen the acceptor level.", "At a charge of −1, it has 4 H at 2.97 to 3.85 Å and 5 Ba at 3.53 to 3.59 Å, where I had 4 H at 3.15 to 3.84 Å and 5 Ba at 3.65 to 3.70 Å. At a charge of 0, with one unpaired electron and 76% of the atoms' spin on one Te, it has 4 H at 3.25 to 3.58 Å, 5 Ba at 3.61 to 3.89 Å, 5 O at 3.89 to 3.95 Å and 1 I at 3.89 Å, where I had 4 H at 3.15 to 3.84 Å, 5 Ba at 3.65 to 3.70 Å and 5 O at 3.85 to 4.06 Å. At a charge of +1, it has 2 I at 2.96 to 3.39 Å, 2 H at 3.37 Å and 4 Ba at 3.60 to 3.77 Å, where I had 4 H at 3.15 to 3.84 Å and 5 Ba at 3.65 to 3.70 Å (of which 1 Ba is now 4.39 Å away and 2 H are now 3.73 Å away), and lies 0.7 Å off the site, and one I atom has moved 1.2 Å towards the defect's site. At a charge of +2, with one unpaired electron and 64% of the atoms' spin on one Te, it has 2 I at 2.99 to 3.12 Å, 3 H at 3.23 to 3.58 Å, 1 O at 3.57 Å and 2 Ba at 3.65 to 3.79 Å, where I had 4 H at 3.15 to 3.84 Å and 5 Ba at 3.65 to 3.70 Å (of which 3 Ba are now 3.95 to 4.46 Å away and 1 H is now 3.75 Å away), and lies 0.8 Å off the site, and one I atom has moved 1.3 Å towards the defect's site.", "Formation energy, not settled: 0.29 eV with the Fermi level in mid-gap (−0.35 eV at the valence-band top and −2.35 eV at the conduction-band bottom), under the conditions of growth that favour the defect most, with chemical potentials, counted from the elements at 0 K, of −0.07 eV for Te and −1.31 eV for I, in equilibrium with H₂ gas at 1000 K and 1 bar, solid BaTe from the Materials Project, solid BaTe₂ from the Materials Project and solid Ba₃TeO₆ (structure by analogy). Where the energy is below zero, the defect would form until it had moved the Fermi level.", "At a charge of 0 the defect can capture an electron from the conduction-band bottom, which frees 3.31 eV. Its luminescence isn't settled, since its levels aren't, so these numbers are only for information. The atoms then move, by 6.8 amu^½ Å in mass-weighted distance, and give 0.78 eV to phonons, so the emission peaks at 2.53 eV. Of that relaxation, 0.29 eV is the correction for the cell's size, mostly for the ions' polarisation beyond it. The motion and its forces are only those within the cell. By the forces that set off that motion, the phonons' mean energy is 37 meV, and so the Huang–Rhys factor is 21. That makes the band 0.40 eV wide at half its height in the cold, and 0.51 eV at 300 K. The two states' parabolas cross 2.0 eV up, which is the classical barrier to capture without light. Any error in HSE06's gap passes into these energies.", "At a charge of +3 at least one starting structure didn't settle, or rearranged the whole cell, and is left out. That near the valence-band top, and at so high a charge, (+2/+1) may not lie in the gap at all, given the error of the correction for the cell's size.", "These further numbers aren't settled. A state at a charge of +3 isn't counted, since the whole cell rearranged. If it is counted, then by r²SCAN+rVV10's own states, at +3, +2, +1, 0 and −1, the uncounted state at a charge of +3 misses being stable by 0.02 eV."]}, "run_times": {"this_property": ["Our DFT code, r²SCAN single point, 2 runs (16 atoms): 10 s (30 k-points) and 23 s (108 k-points) on 4 vCPUs (AMD EPYC).", "Our DFT code, r²SCAN single point with band energies (16 atoms, 30 k-points, bands at 66 k-points): 23 s on 16 vCPUs (Intel Xeon).", "Our DFT code, r²SCAN single point with band energies, 2 runs (16 atoms, 30 k-points): 13 s (bands at 6 k-points) and 14 s (bands at 9 k-points) on 4 vCPUs (AMD EPYC).", "Our DFT code, HSE06 single point with band energies (16 atoms, 20 k-points, bands at 2 k-points): 66 s on 16 vCPUs (AMD EPYC).", "Our DFT code, r²SCAN single point with band energies (16 atoms, 72 k-points, bands at 4 k-points): 18 s on 4 vCPUs (Intel Xeon).", "Our DFT code, r²SCAN DFPT Γ-point phonons, permittivity and Born charges with their ground state (16 atoms, 30 k-points, further k-points of its own for the field's response): 44 s on 16 vCPUs (AMD EPYC).", "pydefect, finite-size charge corrections, 18 runs: 2 to 3 s each on 4 vCPUs (AMD EPYC), summing to 45 s.", "Its runs, timed or not, include those on the perfect crystal, and any on an element, but not those behind its hull of competing phases."]}}